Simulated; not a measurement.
{"formula": "Zn2CoCl6", "space_group": "C2/c", "property": "band gap", "method": {"name": "HSE06, without phonons or spin–orbit coupling", "program": "dft", "known_error": "In our tests on 44 magnetic insulators of 3d metals, HSE06 missed the measured gap, mostly an edge of absorption, by 0.7 eV on average, and was usually too wide."}, "notes": ["HSE06's band edges were sought on its k-mesh, at points where the ground state's bands lie at or near their edges, and where its own levels pointed to a narrower gap. So a place that symmetry doesn't fix is usually taken from those bands, and is only rough.", "Excitations within a partly filled d shell can absorb light far below this gap.", "Coordinates of k are in the reciprocal axes of the conventional cell.", "The remaining notes are on the crystal's structure and ground state.", "r²SCAN+U+rVV10 can choose the wrong magnetic order, or give one to a crystal that really has none."], "caution": "The crystal's structure or ground state is in some doubt; see the notes after the results.", "values": {"band_gap_eV": 4.73, "gap_type": "direct", "valence_top_at": "near k = (0.3, 0, −0.08)", "conduction_bottom_at": "near k = (0.3, 0, −0.08)", "least_direct_gap_eV": 4.73, "sizes_of_the_largest_moments_within_atomic_spheres_μB": {"Co": 2.62}}, "structure": {"cell": {"a": 12.851, "b": 12.411, "c": 6.042, "beta": 113.61}, "sites": [["Zn", "8f", 0.1992, 0.0846, 0.335], ["Co", "4e", 0, 0.3208, 0.25], ["Cl", "8f", 0.1134, 0.4125, 0.5907], ["Cl", "8f", 0.1195, 0.233, 0.1143], ["Cl", "8f", 0.1397, 0.0764, 0.6393]], "relaxed_in": "r²SCAN+U+rVV10 (U = 2.3 eV on Co)", "starting_structure": "a calculated one from the Alexandria database"}, "ground_state": {"method": "r²SCAN+U+rVV10", "program": "dft", "energy_above_hull_meV_per_atom": 39, "band_gap_eV": 3.65, "magnetic_order": "antiferromagnetic"}, "notes_on_the_results": {"notes": ["The conduction bands are as low at Γ, to within 0.01 eV.", "The remaining notes are on the crystal's structure and ground state.", "The crystal's relaxation moved far from the starting structure."]}, "run_times": {"this_property": ["HSE06 single point with band energies (18 atoms, 12 k-points, bands at 6 k-points, spin-polarised): 1.8 min on 16 vCPUs (Intel Xeon)."]}}